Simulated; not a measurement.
{"formula": "SrAuBi", "space_group": "P6_3/mmc", "property": "Mössbauer parameters", "of": {"nucleus": "197Au"}, "method": {"name": "r²SCAN+rVV10", "program": "dft", "known_error": "Those of linear gold(I) were 11 to 38% too small, and those of square-planar gold(III) up to 1.9 mm/s off, most of all where the measured one is near zero."}, "notes": ["Spin–orbit coupling is left out, which can move the gradients at and beside Au and Bi. In our tests it moved some heavy elements' by next to nothing, and Bi's in Bi₂Se₃ by over half.", "The line was fitted to shifts from −1.47 to +2.45 mm/s, so one outside that range may be further off."], "caution": "The crystal's structure or ground state is in some doubt; see the notes after the results.", "structure": {"cell": {"a": 4.83, "c": 8.7}, "sites": [["Sr", "2a", 0, 0, 0], ["Au", "2c", "1/3", "2/3", 0.25], ["Bi", "2d", "1/3", "2/3", 0.75]], "relaxed_in": "r²SCAN+rVV10", "starting_structure": "a calculated one from the Open Quantum Materials Database"}, "values": {"sites": {"Au": {"isomer_shift_mm_per_s": null, "quadrupole_splitting_mm_per_s": 3.09, "Vzz_1e21_V_per_m2": 29.2, "asymmetry": 0, "Vzz_axis": "along c"}}}, "ground_state": {"method": "r²SCAN+rVV10", "program": "dft", "energy_above_hull_meV_per_atom": 0, "magnetic_order": "none"}, "notes_on_the_results": {"notes": ["The parameters are for atoms at rest. Velocities are for the γ ray of 77.3 keV. The splitting has the sign of eQVzz, for the ground level's tabulated quadrupole moment Q of +547 mb (Stone, IAEA, INDC(NDS)-0833, 2021).", "At Au the isomer shift comes out as +3.15 mm/s.", "By Löwdin's projections in the DFT code, Au's d orbitals hold 9.72 electrons, and dxy + dx²−y² − (dxz + dyz)/2 − dz² is −0.06, with z along the axis of Vzz. These counts move charge from anions to cations, so they compare only between sites with like neighbours, and to about 0.03 electron. A positive imbalance makes Vzz more positive, but uneven p orbitals, which aren't counted, often outweigh it.", "The isomer shift is against a source in Pt, from the density at the nucleus by a straight line that is fitted to the measured shifts of 12 sites. It misses those by nearly a fifth of their range, so the shift isn't given as a value.", "The remaining notes are on the crystal's structure and ground state.", "Learned potentials relaxed some other structures of this formula and put them higher, and DFT didn't calculate them, so one may still be lower."]}, "run_times": {"this_property": ["r²SCAN+rVV10 single point with electric field gradients (6 atoms, 2,890 k-points): 73 s on 4 vCPUs (Intel Xeon).", "r²SCAN+rVV10 single point with electric field gradients on a coarser k-mesh as a check (6 atoms, 1,352 k-points): 22 s on 4 vCPUs (Intel Xeon).", "r²SCAN+rVV10 single point (6 atoms, 600 k-points): 11 s on 4 vCPUs (AMD EPYC).", "Together these used 7.1 vCPU-minutes."]}}